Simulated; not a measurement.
{"material": "amorphous SiO₂/largely crystalline HfO₂ with an oxide layer of 75% Po and 25% Ra", "family": "dipole layers between amorphous silica and largely crystalline hafnia", "design": {"dopant": "Ra", "codopant": "Po", "share": 75}, "added_cations_1e14_per_cm2": {"Po": 5.44, "Ra": 1.81}, "method": "Learned potentials made this structure. NEP89 quenched the two films, and PET-MAD relaxed them, and then, with every mass set to 25 u, melted the middle of the stack at 5000 K, held it at 3200 K for 4.5 ps, cooled it to 1400 K in 9 ps and then to 100 K, and relaxed it. r²SCAN at 500 eV (PAW, Γ point, dipole correction) then relaxed it for up to 12 steps, towards 0.12 eV/Å. Atoms tagged 0 stayed where the potentials put them, and those tagged 2 moved as one body. The undoped stacks' and crystalline oxides' values were calculated beforehand in the DFT code, with the same PAW files. A threshold shift is the vacuum step of a blank, which is the same stack with a layer of HfO₂, less this stack's.", "check_against_measurements": "This method missed its check: for six elements, differences between mean shifts were 0.32 V off, where 0.25 was allowed and predicting no change gives 0.44. That supports a large change's direction, and not its size. The other quantities are unchecked. No measured shift was compared for Po. No measured shift was compared for Ra.", "limits": "There is no silicon channel, gate metal or fixed charge, and the layer was put at the interface by hand. The potentials have no explicit long-range electrostatics. PET-MAD's energies favour large dipoles more than r²SCAN's do, so it probably exaggerates differences between layers. The slab's free faces can set its gap. The melt's height is fixed by an assumed volume for each oxide, which the added thickness mostly repeats.", "note": "This is one small glass. Its step scatters from glass to glass by 0.6 to 1.2 V, depending on the layer, so only the mean of many is a prediction. A state's shares are as the DFT code divides it among the atoms, and another division would give other shares.", "zero_of_the_shifts": "The blank only adds HfO₂ to HfO₂, which should shift nothing, yet its vacuum step lies 0.26 ± 0.05 V from that of the stack with no layer, for an unknown cause. So the zero of these shifts is unsure by about that much, and those from the blank were mostly more negative than the measured ones.", "threshold_shift_of_all_cells_V": {"mean": -1.266, "standard_error": 0.074, "cells": 126, "mean_from_the_stack_with_no_layer": -0.997}, "r2SCAN": {"vacuum_step_hafnia_less_silica_eV": 1.507, "slab_gap_eV": 0.274, "highest_filled_state_shares": {"Si": 0.0, "O": 0.92, "Hf": 0.05, "Po": 0.01, "Ra": 0.02}, "lowest_empty_state_shares": {"Si": 0.02, "O": 0.5, "Hf": 0.01, "Po": 0.47, "Ra": 0.01}, "threshold_shift_V": -3.29, "largest_force_left_eV_per_angstrom": 0.861, "dopants": {"Po": {"effective_coordination_number": 3.42, "oxygen_bond_angstrom": 2.049, "share_of_its_oxygens_on_Si": 0.5, "share_of_its_oxygens_on_Hf": 0.55}, "Ra": {"effective_coordination_number": 6.05, "oxygen_bond_angstrom": 2.738, "share_of_its_oxygens_on_Si": 0.0, "share_of_its_oxygens_on_Hf": 1.0}}, "Si_O_Si_bridges": 40, "oxygens_on_one_Si": 15, "O_O_bonds": 0}, "structure_from_the_learned_potentials": {"cell_angstrom": [10.5, 10.5, 30.0], "elements": "Si Si Si O O Si O Si O O O O O Si O Si O Si O O O Si O O Si O O O O O Si Si Si O Si Si O Si O O O O Si O Si O O O O O Si Si O O O Si Si O O O Si O O Si O O O O O O O O O O Hf O Hf Hf Hf O O Hf O O O O O O Hf Hf O Hf Hf O O Hf Hf O O Hf Hf Hf O O O Hf O Hf O Hf Hf O O O O O Hf O O Hf O O O O O O O O O O Hf O O O O O Hf O O Hf O O O Hf O O O Po Po Po Po O O O O O Po Ra O O O O Ra Po O O", "tags": "0111111110000101010111011111001000110011111001111100000000010000100101112111222211211221122121221212212121112212111211221111212112112221212222211111111111111111111111", "positions_angstrom": [[6.223, 4.49, 6.636], [7.493, 3.931, 9.436], [6.734, 2.889, 12.24], [2.384, 9.09, 14.265], [8.673, 7.478, 13.061], [1.636, 5.538, 10.857], [1.153, 4.623, 9.586], [10.442, 5.721, 15.437], [1.059, 6.709, 14.736], [4.187, 0.811, 5.986], [7.568, 8.087, 6.087], [6.368, 3.982, 8.164], [7.666, 4.291, 5.888], [4.247, 6.445, 11.805], [9.73, 7.758, 7.568], [8.006, 10.004, 15.992], [4.166, 2.169, 8.18], [8.778, 0.554, 13.095], [9.373, 4.705, 7.823], [7.835, 1.813, 12.771], [9.598, 0.83, 18.983], [2.877, 9.228, 12.748], [4.89, 8.663, 6.441], [7.028, 0.685, 16.42], [8.587, 8.41, 11.705], [7.424, 5.57, 9.808], [7.298, 7.878, 10.919], [7.248, 2.626, 18.606], [3.679, 10.112, 8.279], [10.27, 10.38, 7.296], [7.705, 0.399, 8.728], [9.988, 9.17, 8.31], [6.169, 7.696, 6.896], [6.127, 0.39, 8.461], [6.542, 6.937, 9.85], [4.087, 1.376, 11.951], [9.416, 6.224, 5.539], [9.2, 7.764, 6.034], [9.161, 3.72, 9.944], [4.762, 4.42, 17.436], [9.975, 8.194, 10.886], [0.631, 5.207, 12.071], [1.029, 8.482, 10.463], [8.571, 9.499, 8.987], [10.389, 3.931, 8.835], [5.072, 6.626, 10.42], [8.345, 1.784, 8.618], [6.749, 3.073, 10.612], [1.724, 7.054, 10.334], [3.854, 0.035, 12.826], [9.216, 4.729, 6.192], [3.746, 9.859, 6.659], [6.428, 7.874, 8.52], [5.076, 3.48, 6.031], [2.205, 9.547, 6.119], [0.645, 10.102, 5.963], [0.906, 2.618, 6.293], [0.977, 9.071, 8.93], [0.717, 1.18, 5.491], [3.135, 5.301, 11.445], [3.995, 2.358, 6.56], [5.842, 6.102, 6.598], [2.51, 2.918, 6.168], [4.596, 0.791, 8.942], [4.602, 0.838, 10.515], [0.59, 2.769, 7.913], [10.373, 3.712, 5.617], [1.742, 9.422, 11.569], [10.183, 8.895, 5.268], [9.412, 2.391, 16.023], [8.325, 9.958, 11.977], [5.232, 2.331, 12.584], [9.688, 4.664, 22.91], [10.352, 0.871, 12.883], [6.192, 7.395, 20.465], [9.388, 3.696, 20.038], [0.939, 0.529, 23.203], [6.188, 8.438, 24.3], [2.684, 3.191, 24.302], [6.188, 9.911, 22.911], [0.649, 4.624, 16.349], [9.488, 7.22, 20.542], [6.187, 1.939, 22.718], [1.308, 3.197, 20.658], [4.85, 8.601, 19.929], [4.436, 1.894, 24.675], [0.938, 1.899, 24.675], [2.357, 0.179, 19.023], [6.073, 1.799, 20.435], [9.688, 3.193, 24.303], [2.689, 9.914, 22.917], [9.865, 1.902, 20.653], [6.185, 3.19, 24.302], [2.742, 5.392, 19.144], [0.938, 7.147, 24.676], [9.691, 8.442, 24.304], [7.71, 6.784, 17.211], [2.688, 1.942, 22.717], [7.911, 8.622, 20.859], [4.438, 0.528, 23.202], [4.435, 5.776, 23.196], [7.738, 4.559, 19.341], [6.191, 7.188, 22.713], [4.406, 0.749, 21.141], [7.934, 1.895, 24.674], [0.896, 2.508, 16.191], [7.911, 5.925, 21.087], [8.051, 9.889, 19.282], [7.939, 7.145, 24.669], [0.937, 5.781, 23.2], [0.585, 10.2, 18.167], [0.934, 4.342, 24.729], [6.201, 3.816, 20.484], [6.309, 0.304, 19.123], [3.171, 2.477, 16.102], [4.436, 4.336, 24.724], [2.672, 1.625, 20.469], [0.647, 6.081, 20.958], [9.694, 1.944, 22.719], [2.688, 8.44, 24.302], [0.919, 0.66, 21.137], [4.14, 2.668, 19.528], [10.269, 8.792, 19.496], [7.991, 0.972, 21.028], [7.936, 4.337, 24.725], [6.189, 6.221, 15.716], [9.69, 9.914, 22.916], [1.457, 2.914, 14.166], [9.144, 9.672, 17.088], [6.187, 4.661, 22.91], [4.599, 4.692, 19.424], [9.525, 4.9, 14.287], [4.439, 7.143, 24.669], [2.686, 7.191, 22.715], [9.698, 7.193, 22.716], [1.197, 2.661, 18.168], [7.936, 5.776, 23.198], [8.633, 10.34, 14.515], [2.685, 4.664, 22.914], [7.938, 0.526, 23.202], [4.44, 9.584, 24.727], [7.936, 9.586, 24.728], [0.94, 9.59, 24.732], [7.598, 2.75, 16.659], [8.998, 6.262, 18.824], [1.035, 0.472, 16.329], [5.985, 2.93, 15.419], [8.894, 5.414, 12.467], [0.83, 2.642, 12.376], [4.328, 4.036, 15.572], [0.606, 8.666, 15.346], [7.209, 8.567, 15.782], [1.407, 8.49, 17.154], [2.69, 2.14, 11.661], [9.456, 6.85, 16.099], [6.204, 5.989, 18.905], [5.843, 7.608, 14.362], [2.571, 8.004, 20.256], [7.85, 4.702, 17.21], [4.608, 6.007, 21.04], [7.168, 4.273, 12.939], [7.185, 8.28, 18.431], [4.417, 0.296, 17.27], [0.878, 4.541, 19.141], [5.119, 6.008, 13.087], [3.709, 7.929, 12.248]]}, "structure_after_r2SCAN": {"cell_angstrom": [10.5, 10.5, 30.0], "elements": "Si Si Si O O Si O Si O O O O O Si O Si O Si O O O Si O O Si O O O O O Si Si Si O Si Si O Si O O O O Si O Si O O O O O Si Si O O O Si Si O O O Si O O Si O O O O O O O O O O Hf O Hf Hf Hf O O Hf O O O O O O Hf Hf O Hf Hf O O Hf Hf O O Hf Hf Hf O O O Hf O Hf O Hf Hf O O O O O Hf O O Hf O O O O O O O O O O Hf O O O O O Hf O O Hf O O O Hf O O O Po Po Po Po O O O O O Po Ra O O O O Ra Po O O", "tags": "0111111110000101010111011111001000110011111001111100000000010000100101112111222211211221122121221212212121112212111211221111212112112221212222211111111111111111111111", "positions_angstrom": [[6.223, 4.49, 6.636], [7.474, 3.991, 9.452], [6.698, 2.89, 12.204], [2.444, 8.911, 14.275], [8.688, 7.378, 13.061], [1.611, 5.484, 10.873], [1.149, 4.631, 9.554], [10.244, 5.536, 15.632], [0.784, 6.617, 15.035], [4.187, 0.811, 5.986], [7.568, 8.087, 6.087], [6.368, 3.982, 8.164], [7.666, 4.291, 5.888], [4.233, 6.456, 11.746], [9.73, 7.758, 7.568], [7.766, 9.724, 16.032], [4.166, 2.169, 8.18], [8.608, 0.544, 13.241], [9.373, 4.705, 7.823], [7.843, 1.824, 12.64], [8.806, 0.408, 19.081], [2.845, 9.189, 12.756], [4.89, 8.663, 6.441], [6.939, 0.225, 16.987], [8.57, 8.367, 11.767], [7.442, 5.618, 9.792], [7.256, 7.915, 10.956], [6.864, 2.368, 18.96], [3.679, 10.112, 8.279], [10.27, 10.38, 7.296], [7.711, 0.389, 8.693], [9.988, 9.17, 8.31], [6.169, 7.696, 6.896], [6.127, 0.39, 8.461], [6.546, 6.968, 9.868], [4.017, 1.373, 11.978], [9.416, 6.224, 5.539], [9.2, 7.764, 6.034], [9.131, 3.726, 9.915], [4.249, 4.458, 17.53], [9.916, 8.189, 10.859], [0.602, 5.081, 12.054], [0.982, 8.469, 10.481], [8.571, 9.499, 8.987], [10.389, 3.931, 8.835], [5.066, 6.593, 10.365], [8.391, 1.742, 8.596], [6.702, 3.111, 10.578], [1.64, 7.022, 10.382], [3.84, -0.013, 12.788], [9.216, 4.729, 6.192], [3.746, 9.859, 6.659], [6.428, 7.874, 8.52], [5.076, 3.48, 6.031], [2.205, 9.547, 6.119], [0.645, 10.102, 5.963], [0.906, 2.618, 6.293], [0.977, 9.071, 8.93], [0.717, 1.18, 5.491], [3.125, 5.3, 11.43], [3.995, 2.358, 6.56], [5.842, 6.102, 6.598], [2.51, 2.918, 6.168], [4.596, 0.791, 8.942], [4.492, 0.891, 10.503], [0.59, 2.769, 7.913], [10.373, 3.712, 5.617], [1.669, 9.41, 11.604], [10.183, 8.895, 5.268], [9.038, 2.21, 16.331], [8.359, 9.908, 12.094], [5.211, 2.306, 12.567], [8.94, 4.549, 23.058], [10.209, 0.818, 13.298], [5.51, 7.163, 20.708], [8.759, 3.587, 20.36], [0.191, 0.414, 23.351], [5.44, 8.323, 24.448], [1.936, 3.076, 24.45], [5.44, 9.797, 23.059], [0.405, 4.381, 16.525], [8.834, 7.208, 20.677], [5.44, 1.824, 22.865], [0.683, 3.134, 20.949], [4.454, 8.367, 19.697], [3.688, 1.78, 24.823], [0.19, 1.785, 24.823], [1.794, -0.088, 19.24], [5.252, 1.744, 20.663], [8.94, 3.078, 24.45], [1.941, 9.799, 23.064], [9.039, 1.663, 20.744], [5.437, 3.075, 24.45], [2.066, 5.268, 19.242], [0.19, 7.033, 24.824], [8.943, 8.327, 24.452], [7.337, 6.481, 17.329], [1.94, 1.827, 22.865], [7.204, 8.476, 20.661], [3.69, 0.413, 23.35], [3.688, 5.661, 23.344], [7.121, 4.406, 19.576], [5.443, 7.073, 22.861], [3.634, 0.645, 21.304], [7.186, 1.78, 24.821], [0.52, 2.291, 16.645], [7.247, 5.842, 21.231], [6.992, 9.931, 19.21], [7.191, 7.03, 24.817], [0.189, 5.666, 23.347], [0.023, 10.024, 18.406], [0.186, 4.227, 24.877], [5.519, 3.744, 20.58], [5.294, 0.344, 19.237], [2.723, 2.17, 16.705], [3.688, 4.221, 24.871], [1.913, 1.504, 20.58], [-0.038, 5.937, 21.08], [8.946, 1.829, 22.867], [1.941, 8.325, 24.45], [0.138, 0.551, 21.227], [3.404, 2.669, 19.789], [9.96, 8.488, 19.597], [7.187, 0.791, 21.145], [7.188, 4.222, 24.873], [5.736, 6.018, 15.811], [8.942, 9.799, 23.063], [1.462, 2.705, 14.528], [9.167, 9.266, 16.674], [5.439, 4.546, 23.058], [3.919, 4.624, 19.523], [9.574, 4.661, 14.279], [3.691, 7.028, 24.817], [1.939, 7.076, 22.863], [8.951, 7.079, 22.864], [0.415, 2.044, 18.594], [7.189, 5.661, 23.346], [8.05, 10.476, 14.592], [1.937, 4.549, 23.062], [7.19, 0.411, 23.35], [3.692, 9.47, 24.875], [7.188, 9.471, 24.876], [0.192, 9.475, 24.88], [7.206, 2.414, 17.026], [8.451, 6.114, 19.014], [0.754, 0.266, 16.436], [5.538, 2.443, 15.86], [8.915, 5.354, 12.566], [0.723, 2.55, 12.796], [3.879, 3.552, 15.873], [0.513, 8.741, 15.454], [6.946, 8.354, 15.496], [1.211, 8.409, 17.264], [2.592, 2.127, 11.898], [8.976, 6.348, 16.205], [5.71, 5.925, 19.049], [5.282, 7.442, 14.613], [2.036, 7.885, 20.414], [7.287, 4.396, 17.456], [3.911, 5.903, 21.155], [7.132, 4.272, 12.905], [6.93, 8.355, 17.965], [3.664, -0.347, 17.459], [0.197, 4.454, 19.555], [5.123, 6.047, 13.034], [3.695, 7.939, 12.138]]}, "run_times": ["melt and quench of 2 cells with the learned potential PET-MAD, 64 runs (166 atoms): 2,063 to 6,003 s each on 4 vCPUs (AMD EPYC, Intel Xeon).", "r²SCAN relaxation, 128 runs (166 atoms): 557 to 3,109 s each on 16 vCPUs (AMD EPYC, Intel Xeon).", "HSE06 single point, 4 runs (166 atoms): 847 to 1,569 s each on 16 vCPUs (AMD EPYC, Intel Xeon)."]}